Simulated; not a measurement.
{"formula": "MgOsF6", "space_group": "R-3", "property": "Bader charges", "method": {"name": "r²SCAN, with Bader's analysis of the density", "program": "our DFT code", "known_error": "In our tests on over 100 crystals, our DFT code's and VASP's mean charges of an element differed by 0.01 e in the median, and by about 0.3 e at most, in perchlorates, where our DFT code's match a calculation with all the electrons."}, "notes": ["A Bader charge is not an oxidation state: in a salt it's usually smaller, and in an alloy it also counts how the atoms share the space.", "Our own script averages the atoms' charges, and gives any maximum of the density on a bond between two like atoms of a non-metal or metalloid to those atoms.", "The values leave out spin–orbit coupling.", "The remaining notes are on the crystal's structure and ground state.", "The magnetic orders were compared without spin–orbit coupling, which is strong on Os, and can change which is lowest.", "r²SCAN can choose the wrong magnetic order, or give one to a crystal that really has none."], "caution": "The crystal's structure or ground state is in some doubt; see the notes after the results.", "structure": {"cell": {"a": 5.058, "c": 13.794}, "sites": [["Mg", "3a", 0, 0, 0], ["Os", "3b", 0, 0, 0.5], ["F", "18f", 0.0051, 0.3766, 0.2499]], "relaxed_in": "r²SCAN", "starting_structure": "a calculated one, made by putting other elements into a structure from the Materials Project or the Crystallography Open Database and relaxing it with the learned potential PET-OMat"}, "values": {"mean_charges_e": {"Mg": 1.81, "Os": 2.41, "F": -0.7}, "mean_basin_volumes_Å3": {"Mg": 4.5, "Os": 11.8, "F": 14.3}}, "ground_state": {"method": "r²SCAN", "program": "our DFT code", "energy_above_hull_meV_per_atom": 0, "magnetic_order": "ferromagnetic", "kind_of_order_is_decided_in_this_method": false}, "notes_on_the_results": {"notes": ["The remaining notes are on the crystal's structure and ground state.", "The magnetic order is undecided, since the lowest states are too close to rank with confidence.", "A distortion to a lower symmetry strains the crystal by up to 1.2% and shifts atoms by up to 0.03 Å, which is averaged out in the structure that is given.", "Without a U, the gap in r²SCAN of a compound with moments on an open d shell can be several times too narrow.", "By the formula's charges, its Os has four 5d electrons, and in an octahedron spin–orbit coupling usually leaves such an ion with no moment (J = 0). So the real crystal may well have no moments on Os, and no order of them. In our tests K₂OsBr₆ and Ba₂YIrO₆ kept their moments even with the coupling, though both are really non-magnetic (Warzanowski et al., doi:10.1103/PhysRevB.108.125120, 2023; and Hammerath et al., arXiv:1707.06027, 2017)."]}, "run_times": {"this_property": ["Our DFT code, r²SCAN single point with Bader charges (8 atoms, 448 k-points, spin-polarised): 27 s on 16 vCPUs (Intel Xeon)."]}}